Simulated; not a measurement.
{"material": "amorphous Ta₀.₇Ga₀.₃O₂.₂ on Si", "family": "amorphous insulators on silicon, germanium and other cubic channels", "design": {"channel": "Si", "host": "Ta", "guest": "Ga", "share": 0.3, "nitrogen": 0}, "what": "one cell of amorphous Ta₀.₇Ga₀.₃O₂.₂", "formula": "Ga9Ta21O66", "method": "Quenched from the melt with the learned potential PET-MAD, which also gave the vibrations, and relaxed with its cell in r²SCAN (our DFT code). The gap with vibrations is from one snapshot, so its difference from the gap at rest is noisy. A gap is at Γ. It passes over one filled level for every 20 anions, and up to as many empty ones that are spread over fewer than ten atoms. The optical permittivity is from r²SCAN in VASP.", "check_against_measurements": {"summary": "This method failed its check, against internal photoemission from one group on 12 channels and photoemission from seven groups on silicon. Between channels, a change in the insulator's conduction edge over the channel's valence edge was 0.68 eV off (root mean square), where 0.5 was allowed and predicting no change gives 0.70. A change of insulator was 0.69 eV off for electrons, against 0.64, and 0.87 for holes, against 0.92. Without silica, both were about twice as far off as predicting no change. Against internal photoemission, the conduction edges of insulators other than silica lay 0.5 eV too low on silicon, on average, and 0.5 eV too high on germanium. Barriers for holes were 0.7 eV too high on average, and Al₂O₃'s and HfO₂'s on silicon 0.9 to 2.3 eV too high. Nine of the alloy channels weren't compared, SiGe among them. The channel's gap, which the barrier for electrons subtracts, is unchecked, as are the density, the permittivity and the bonds.", "properties": {}}, "caveats": ["By our own rule, a cell is partly crystallised if its cations' strongest Bragg peak is over half a perfect crystal's. Glassy ones have 0.15 to 0.4 of it, and some lie between.", "The hybrid's gaps of these glasses can miss those of real films by about 2 eV either way. Silica's is 9.9 eV against a measured 8.9 (Afanas'ev and Stesmans, 2000)."], "quench_ps": 14.7, "partly_crystallised": false, "density_g_cm3": 6.351, "optical_permittivity_zz": 3.499, "gap_ev": {"r2scan": 4.162, "hse06": 5.282, "dielectric_dependent_pbe0": 6.392, "dielectric_dependent_pbe0_with_vibrations": 6.188}, "cations": {"Ga": {"anions_around": 4.222, "median_bond_angstrom": 1.86}, "Ta": {"anions_around": 5.619, "median_bond_angstrom": 1.951}}, "largest_force_left_ev_angstrom": 0.025, "structure_from_learned_potential": {"lattice_angstrom": [[11.293, 0.0, 0.0], [0.0, 11.293, 0.0], [0.0, 0.0, 11.293]], "sites_fractional": [["Ga", 0.4043, 0.6524, 0.3039], ["O", 0.0706, 0.8925, 0.4527], ["O", 0.3972, 0.6869, 0.1318], ["O", 0.9123, 0.4386, 0.2535], ["Ta", 0.4349, 0.7787, 0.991], ["Ta", 0.6155, 0.3943, 0.9339], ["Ta", 0.3324, 0.5275, 0.072], ["Ta", 0.0901, 0.5843, 0.6647], ["O", 0.4523, 0.5624, 0.4395], ["O", 0.784, 0.9586, 0.162], ["O", 0.8756, 0.9551, 0.7126], ["Ta", 0.6938, 0.9446, 0.0255], ["O", 0.0178, 0.7439, 0.2933], ["O", 0.4987, 0.7883, 0.3295], ["O", 0.5643, 0.0038, 0.917], ["Ta", 0.8204, 0.234, 0.9664], ["Ta", 0.4634, 0.1015, 0.0043], ["O", 0.4107, 0.5983, 0.6891], ["Ga", 0.8001, 0.5465, 0.2688], ["O", 0.1906, 0.9018, 0.1716], ["O", 0.3077, 0.1003, 0.9309], ["O", 0.7079, 0.3103, 0.0643], ["O", 0.7461, 0.1543, 0.329], ["O", 0.5287, 0.4665, 0.069], ["O", 0.0769, 0.0804, 0.6094], ["Ga", 0.0189, 0.3499, 0.8323], ["O", 0.0016, 0.4532, 0.7109], ["O", 0.5122, 0.2769, 0.2905], ["Ta", 0.5324, 0.7302, 0.677], ["Ga", 0.9806, 0.3552, 0.1409], ["Ga", 0.8614, 0.0857, 0.2258], ["O", 0.7847, 0.0727, 0.951], ["O", 0.3971, 0.6063, 0.9327], ["O", 0.1935, 0.554, 0.8111], ["Ga", 0.3475, 0.202, 0.3085], ["Ga", 0.8046, 0.2325, 0.4694], ["O", 0.5131, 0.3857, 0.5546], ["Ta", 0.3482, 0.4448, 0.5223], ["O", 0.4433, 0.8223, 0.5752], ["O", 0.2928, 0.9131, 0.4073], ["Ta", 0.1959, 0.9524, 0.0048], ["O", 0.582, 0.0655, 0.1313], ["O", 0.2072, 0.5442, 0.5524], ["O", 0.141, 0.3367, 0.1295], ["O", 0.9587, 0.621, 0.9448], ["O", 0.2038, 0.1362, 0.3648], ["Ta", 0.7425, 0.9636, 0.5898], ["O", 0.311, 0.3778, 0.6764], ["O", 0.374, 0.9312, 0.0453], ["O", 0.9072, 0.2035, 0.1227], ["O", 0.5831, 0.8137, 0.058], ["O", 0.455, 0.0697, 0.3462], ["Ta", 0.1689, 0.8317, 0.3184], ["O", 0.963, 0.2109, 0.4427], ["Ta", 0.6223, 0.4876, 0.4909], ["Ta", 0.1153, 0.6983, 0.9239], ["O", 0.313, 0.3336, 0.4141], ["O", 0.2626, 0.7967, 0.9213], ["O", 0.1823, 0.595, 0.0503], ["O", 0.7832, 0.6395, 0.1375], ["O", 0.736, 0.3158, 0.8436], ["O", 0.3495, 0.1928, 0.1372], ["O", 0.6421, 0.4998, 0.3127], ["O", 0.9389, 0.3706, 0.975], ["O", 0.1245, 0.0987, 0.0576], ["Ta", 0.8033, 0.6601, 0.9801], ["O", 0.6369, 0.6114, 0.6015], ["Ta", 0.0671, 0.0825, 0.4316], ["Ga", 0.5927, 0.1354, 0.2787], ["Ta", 0.9303, 0.7594, 0.4315], ["O", 0.5121, 0.4245, 0.8087], ["Ta", 0.0001, 0.0544, 0.7503], ["O", 0.9891, 0.0252, 0.2966], ["O", 0.7497, 0.383, 0.4958], ["O", 0.3779, 0.4914, 0.2337], ["Ta", 0.3548, 0.4825, 0.7991], ["O", 0.1102, 0.9891, 0.8493], ["O", 0.0734, 0.7248, 0.76], ["Ta", 0.4579, 0.911, 0.4262], ["O", 0.9397, 0.1995, 0.8143], ["O", 0.8107, 0.6534, 0.3909], ["O", 0.7816, 0.8201, 0.9425], ["O", 0.8329, 0.8928, 0.472], ["O", 0.5178, 0.2449, 0.9528], ["O", 0.1546, 0.2783, 0.8721], ["Ga", 0.5317, 0.4179, 0.2212], ["O", 0.7648, 0.1283, 0.5879], ["O", 0.7, 0.552, 0.9119], ["Ta", 0.2162, 0.2351, 0.0206], ["O", 0.5014, 0.7737, 0.8328], ["O", 0.0624, 0.834, 0.0013], ["O", 0.2499, 0.6915, 0.331], ["O", 0.3212, 0.3959, 0.9652], ["O", 0.6036, 0.9747, 0.4931], ["O", 0.9909, 0.6641, 0.552], ["O", 0.6629, 0.8409, 0.6768]]}, "structure_after_r2scan": {"lattice_angstrom": [[11.471, -0.139, 0.162], [-0.139, 11.016, -0.141], [0.162, -0.141, 11.351]], "sites_fractional": [["Ga", 0.3992, 0.6511, 0.3035], ["O", 0.068, 0.8958, 0.4527], ["O", 0.3863, 0.6888, 0.1321], ["O", 0.9148, 0.4353, 0.2544], ["Ta", 0.4342, 0.7825, 0.9934], ["Ta", 0.6141, 0.3944, 0.9284], ["Ta", 0.3264, 0.5241, 0.0733], ["Ta", 0.0936, 0.5794, 0.66], ["O", 0.4557, 0.5675, 0.436], ["O", 0.7766, 0.9598, 0.165], ["O", 0.8765, 0.9574, 0.7051], ["Ta", 0.6876, 0.9425, 0.0315], ["O", 0.0197, 0.733, 0.3006], ["O", 0.4953, 0.7894, 0.3288], ["O", 0.5537, 0.9878, 0.9272], ["Ta", 0.8172, 0.239, 0.9691], ["Ta", 0.4591, 0.0984, 0.0116], ["O", 0.4106, 0.5949, 0.6855], ["Ga", 0.8041, 0.544, 0.264], ["O", 0.184, 0.8972, 0.1763], ["O", 0.309, 0.0972, 0.9323], ["O", 0.7067, 0.3222, 0.065], ["O", 0.7459, 0.1633, 0.3296], ["O", 0.5231, 0.4692, 0.0618], ["O", 0.0795, 0.0869, 0.6102], ["Ga", 0.0224, 0.3479, 0.8335], ["O", 0.0071, 0.4431, 0.708], ["O", 0.5124, 0.2808, 0.2843], ["Ta", 0.5287, 0.739, 0.6756], ["Ga", 0.9869, 0.356, 0.1378], ["Ga", 0.8595, 0.0878, 0.2276], ["O", 0.771, 0.075, 0.9536], ["O", 0.3914, 0.606, 0.9343], ["O", 0.1928, 0.5409, 0.8106], ["Ga", 0.3488, 0.2007, 0.3075], ["Ga", 0.8077, 0.2426, 0.4686], ["O", 0.5204, 0.3922, 0.5472], ["Ta", 0.3571, 0.4454, 0.5248], ["O", 0.4385, 0.8301, 0.5797], ["O", 0.2943, 0.9109, 0.4096], ["Ta", 0.1896, 0.9468, 0.0092], ["O", 0.5777, 0.0667, 0.135], ["O", 0.2153, 0.5419, 0.5534], ["O", 0.1458, 0.3433, 0.1267], ["O", 0.9615, 0.6196, 0.9262], ["O", 0.2013, 0.1342, 0.3611], ["Ta", 0.7417, 0.9695, 0.5876], ["O", 0.3188, 0.3688, 0.6744], ["O", 0.3662, 0.9315, 0.0565], ["O", 0.9053, 0.2028, 0.1191], ["O", 0.5805, 0.803, 0.0627], ["O", 0.4559, 0.0749, 0.3533], ["Ta", 0.1704, 0.8291, 0.3228], ["O", 0.965, 0.2218, 0.4506], ["Ta", 0.6269, 0.4996, 0.4806], ["Ta", 0.1222, 0.6891, 0.9193], ["O", 0.3191, 0.3319, 0.4154], ["O", 0.2629, 0.7976, 0.9194], ["O", 0.179, 0.5892, 0.0474], ["O", 0.7995, 0.639, 0.1352], ["O", 0.7382, 0.3144, 0.8442], ["O", 0.348, 0.1929, 0.1382], ["O", 0.644, 0.5035, 0.3025], ["O", 0.942, 0.3751, 0.9766], ["O", 0.1242, 0.0977, 0.0641], ["Ta", 0.8114, 0.6599, 0.9777], ["O", 0.6352, 0.6258, 0.5965], ["Ta", 0.0637, 0.0887, 0.4334], ["Ga", 0.5946, 0.1406, 0.2824], ["Ta", 0.9311, 0.7524, 0.4372], ["O", 0.5128, 0.4259, 0.8082], ["Ta", 0.0036, 0.0513, 0.7512], ["O", 0.9798, 0.0303, 0.3028], ["O", 0.7511, 0.3955, 0.4884], ["O", 0.3771, 0.4887, 0.2307], ["Ta", 0.356, 0.4788, 0.7979], ["O", 0.1056, 0.9861, 0.8536], ["O", 0.0941, 0.724, 0.7546], ["Ta", 0.4577, 0.9139, 0.4295], ["O", 0.9381, 0.1954, 0.8191], ["O", 0.8083, 0.645, 0.397], ["O", 0.7821, 0.8216, 0.9463], ["O", 0.8339, 0.8887, 0.4746], ["O", 0.5217, 0.2391, 0.9509], ["O", 0.1506, 0.2689, 0.8738], ["Ga", 0.5329, 0.4216, 0.2118], ["O", 0.7623, 0.1378, 0.5859], ["O", 0.7037, 0.5529, 0.9123], ["Ta", 0.218, 0.2335, 0.0166], ["O", 0.4968, 0.7708, 0.8333], ["O", 0.063, 0.825, 0.0048], ["O", 0.2459, 0.6844, 0.3331], ["O", 0.3225, 0.3895, 0.9604], ["O", 0.6097, 0.9712, 0.4851], ["O", 0.9928, 0.6571, 0.554], ["O", 0.6522, 0.8606, 0.6833]]}, "run_times": ["r²SCAN and HSE06 on the channel's crystal in our DFT code (8 atoms): 26 s on 16 vCPUs (Intel Xeon).", "melt, quench and vibrations of the glass with PET-MAD, 6 runs (96 atoms): 1,334 to 1,470 s each on 4 vCPUs (AMD EPYC).", "r²SCAN relaxation of the glass in our DFT code, 6 runs (96 atoms): 262 to 1,346 s each on 16 vCPUs (Intel Xeon).", "levels of the glass in our DFT code, once with HSE06 and twice with dielectric-dependent PBE0, 6 runs (96 atoms): 199 to 404 s each on 16 vCPUs (AMD EPYC).", "melt and quench of the insulator on the channel with PET-MAD, 10 runs (219 atoms): 536 to 1,409 s each on 16 vCPUs (AMD EPYC, Intel Xeon).", "r²SCAN relaxation of the stack in our DFT code, 10 runs (219 atoms): 137 to 430 s each on 16 vCPUs (AMD EPYC, Intel Xeon)."]}